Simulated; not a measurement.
{"formula": "KVHBP2O9", "space_group": "P-1", "property": "effective masses", "method": {"name": "r²SCAN+U without spin–orbit coupling or phonons, as the bare bands' conductivity masses, averaged over each edge's carriers at 300 K", "program": "The DFT code and BoltzTraP2 26.3.1"}, "notes": ["A carrier's mass is the harmonic mean over directions.", "The distance to the next band is the least at one k-point, among the states within 0.1 eV of the edge.", "A density-of-states mass is that of one band with both spins which would hold as many carriers.", "The moments are held in their order, which a real crystal may have lost at 300 K. Another order, even of nearly the same energy, can halve or double a heavy mass.", "Values are capped at 50 mₑ. A heavier mass is only rough, and the interpolation's noise can make it far too light.", "These masses can depend strongly on the U, and with the same U two codes differed by a quarter in one of our tests. Real carriers in such a crystal may hop as small polarons, which are left out.", "Coordinates of k are in the reciprocal axes of the conventional cell.", "The remaining notes are on the crystal's structure and ground state.", "In our tests on oxides, the gap in r²SCAN with a U missed measured ones by 0.5 eV on average, and was about as often too wide as too narrow.", "r²SCAN+U can choose the wrong magnetic order, or give one to a crystal that really has none."], "caution": "Some of these results are doubtful; see the notes after them.", "values": {"electron_mass_mₑ": 7.7, "electron_masses_by_direction_mₑ": {"along a": 2.6, "at 6° from [01−1]": "over 50", "at 10° from [011]": "over 50"}, "electron_density_of_states_mass_mₑ": 7.5, "effective_density_of_conduction_states_at_300_K_per_cm3": 5.1e+20, "conduction_bottom_at": "zone-boundary point k = (0, 0.5, 0)", "distance_to_the_next_conduction_band_of_its_spin_eV": 0.06, "distance_to_the_conduction_bottom_of_the_other_spin_eV": 1.31, "hole_mass_mₑ": 13, "hole_masses_by_direction_mₑ": {"at 8° from a": 6.6, "at 8° from the normal to the ab plane": 14, "normal to the ac plane": "over 50"}, "hole_density_of_states_mass_mₑ": 5.7, "effective_density_of_valence_states_at_300_K_per_cm3": 3.4e+20, "valence_top_at": "Γ", "distance_to_the_next_valence_band_of_its_spin_eV": 0.06, "distance_to_the_valence_top_of_the_other_spin_eV": 1.79}, "structure": {"cell": {"a": 5.177, "b": 8.057, "c": 8.396, "alpha": 87.08, "beta": 80.22, "gamma": 86.29}, "sites": [["K", "2i", 0.2205, 0.3246, 0.1098], ["V", "2i", 0.2344, 0.8025, 0.1925], ["H", "2i", 0.0302, 0.8376, 0.4939], ["B", "2i", 0.3761, 0.7365, 0.5533], ["P", "2i", 0.2836, 0.937, 0.8143], ["P", "2i", 0.3012, 0.4204, 0.6977], ["O", "2i", 0.0097, 0.9965, 0.7811], ["O", "2i", 0.0531, 0.3562, 0.7968], ["O", "2i", 0.2074, 0.8103, 0.4413], ["O", "2i", 0.2288, 0.6046, 0.6521], ["O", "2i", 0.2586, 0.8013, 0.9497], ["O", "2i", 0.3745, 0.3254, 0.5383], ["O", "2i", 0.4395, 0.0794, 0.8506], ["O", "2i", 0.445, 0.857, 0.6598], ["O", "2i", 0.4713, 0.5905, 0.2071]], "relaxed_in": "r²SCAN+U (U = 1 eV on V)", "starting_structure": "a measured one from the Crystallography Open Database"}, "ground_state": {"method": "r²SCAN+U", "program": "dft", "energy_above_hull_meV_per_atom": 0, "magnetic_order": "ferromagnetic", "kind_of_order_is_decided_in_this_method": false}, "notes_on_the_results": {"notes": ["The conduction band comes within 0.02 eV of its bottom at Γ too.", "Electrons, whose edge lies at the zone-boundary point k = (0, 0.5, 0): 2.59 mₑ along a, 1200 at 6° from [01−1] and 2200 at 10° from [011], with a harmonic mean of 7.74. Their band comes within 0.02 eV of that edge at Γ, where the gap counts as direct. Their density-of-states mass, that of one band with both spins which would hold as many carriers as all their valleys do, is 7.47 mₑ. At the edge's own wavevector, the next band of its spin lies 0.09 eV higher. Among the states within 0.1 eV of the edge, that vertical distance falls to about 0.06 eV. The other spin's edge lies about 1.31 eV higher.", "Holes, whose edge lies at Γ: 6.63 mₑ at 8° from a, 13.9 at 8° from the normal to the ab plane and 110 normal to the ac plane, with a harmonic mean of 12.9. Their density-of-states mass, that of one band with both spins which would hold as many carriers as all their valleys do, is 5.69 mₑ. At the edge's own wavevector, the next band of its spin lies 0.19 eV lower. Among the states within 0.1 eV of the edge, that vertical distance falls to about 0.06 eV. The other spin's edge lies about 1.79 eV lower.", "The gap of these bands, 1.56 eV, is well under HSE06's, 3.23, but HSE06 can overstate the gaps of such compounds, so either may be the nearer.", "The remaining notes are on the crystal's structure and ground state.", "The magnetic order is undecided, since the lowest states are too close to rank with confidence."], "on_the_method": {"known_error": "We have no test on magnets or on bands as narrow as its electrons' and holes', whose masses depend strongly on the functional and the U, and whose real carriers often hop as small polarons."}}, "run_times": {"this_property": ["r²SCAN+U single point with band energies, 4 runs (30 atoms, 112 k-points, spin-polarised): from 64 s (bands at 82 k-points) to 91 s (bands at 320 k-points) on 16 vCPUs (AMD EPYC), summing to 4.9 min.", "BoltzTraP2, band interpolation and Boltzmann transport (30 atoms, 6 bands, 347 irreducible k-points): 3 s on 4 vCPUs (AMD EPYC).", "Together these used 79 vCPU-minutes."]}}